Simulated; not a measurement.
{"formula": "Nb2RuPtSn2", "space_group": "I-42d", "property": "phonon spectrum", "method": {"name": "harmonic phonons by finite displacements in r²SCAN", "program": "The DFT code for the forces and phonopy 4.13 for the interpolation, with our own scripts for the force constants and sums", "known_error": "In our tests of r²SCAN on insulators without moments, the highest optical frequency at Γ, without any longitudinal shift, was typically 1.3% from the measured one (91 crystals) and the entropy at 298 K 1.2% (62), with nine in ten within about 6 and 4%, but one soft polar mode was 30% too low."}, "notes": ["The force constants are from frozen waves at 4 distinct wavevectors, on a superlattice that is at least 12 Å across.", "The LO–TO splitting is from Born charges and ε∞ found by perturbation theory with r²SCAN.", "The optical frequencies at Γ are without the shift of the longitudinal modes.", "The sums over the modes are given whether or not the crystal survives to each temperature, and leave out anharmonicity and thermal expansion.", "An instability between the calculated wavevectors could be missed, as could a weak one to a uniform strain.", "The Debye temperature is that of a Debye spectrum with the same mean frequency, and can lie far from the usual one, which rests on the sound waves.", "The dispersion's lines are in the reciprocal axes of the conventional cell, and run from Γ up to the wave that doubles the primitive cell. A point with * is interpolated, which is least sure for the lowest branches, and can make a real mode imaginary. At ζ = 0 the longitudinal modes have their shift for that direction.", "Wavevectors q are in the reciprocal axes of the conventional cell.", "The values leave out spin–orbit coupling.", "The remaining notes are on the crystal's structure and ground state.", "In an intermetallic compound, boride, carbide or silicide of a transition metal, the gap in r²SCAN can be too wide as well as too narrow."], "structure": {"cell": {"a": 6.215, "c": 12.394}, "sites": [["Nb", "8d", 0.241, 0.25, 0.125], ["Ru", "4a", 0, 0, 0], ["Pt", "4b", 0, 0, 0.5], ["Sn", "8d", 0.7531, 0.25, 0.125]], "relaxed_in": "r²SCAN", "starting_structure": "a calculated one from the Open Quantum Materials Database"}, "values": {"has_imaginary_modes": false, "highest_frequency_cm-1": 271, "optical_frequencies_at_gamma_cm-1": [96, 96, 98, 99, 118, 125, 125, 126, 129, 148, 148, 148, 152, 175, 175, 183, 183, 184, 188, 188, 207, 207, 209, 213, 224, 224, 229, 232, 234, 235, 235, 236, 238], "highest_longitudinal_frequency_at_gamma_cm-1": 268, "frequencies_at_zone_boundary_cm-1": {"q = (0, 0, 1)": [64, 64, 67, 67, 96, 96, 98, 98, 123, 123, 127, 127, 157, 157, 158, 158, 162, 162, 168, 168, 192, 192, 202, 202, 213, 213, 222, 222, 223, 223, 233, 233, 239, 239, 259, 259], "q = (1/2, 0, 1/2)": [70, 70, 78, 80, 93, 101, 110, 111, 126, 130, 137, 138, 150, 153, 159, 159, 167, 171, 177, 178, 189, 190, 195, 201, 205, 207, 213, 214, 222, 222, 224, 230, 236, 239, 243, 271], "q = (1/2, 1/2, 0)": [86, 86, 88, 88, 93, 93, 102, 102, 140, 140, 158, 158, 160, 160, 169, 169, 172, 172, 174, 174, 179, 179, 193, 193, 202, 202, 210, 210, 216, 216, 223, 223, 241, 241, 249, 249]}, "dispersion_cm-1": {"(ζ, 0, 0)": {"ζ = 0": [0, 0, 0, 96, 96, 98, 99, 118, 125, 125, 126, 129, 147, 148, 148, 152, 175, 177, 183, 184, 186, 188, 192, 207, 209, 209, 213, 224, 226, 229, 232, 234, 235, 236, 238, 268], "ζ = 1/2*": [64, 66, 88, 88, 91, 95, 101, 117, 125, 126, 139, 146, 152, 152, 156, 164, 170, 170, 170, 176, 185, 193, 196, 201, 206, 207, 211, 218, 219, 222, 224, 229, 235, 240, 248, 269], "ζ = 1": [64, 64, 67, 67, 96, 96, 98, 98, 123, 123, 127, 127, 157, 157, 158, 158, 162, 162, 168, 168, 192, 192, 202, 202, 213, 213, 222, 222, 223, 223, 233, 233, 239, 239, 259, 259]}, "(ζ, ζ, 0)": {"ζ = 0": [0, 0, 0, 96, 96, 98, 99, 118, 125, 125, 126, 129, 147, 148, 148, 152, 175, 177, 183, 184, 186, 188, 192, 207, 209, 209, 213, 224, 226, 229, 232, 234, 235, 236, 238, 268], "ζ = 1/4*": [46, 50, 89, 97, 97, 99, 102, 113, 116, 128, 140, 140, 151, 152, 154, 162, 172, 175, 179, 180, 189, 192, 195, 199, 201, 202, 211, 215, 221, 225, 228, 233, 236, 238, 242, 262], "ζ = 1/2": [86, 86, 88, 88, 93, 93, 102, 102, 140, 140, 158, 158, 160, 160, 169, 169, 172, 172, 174, 174, 179, 179, 193, 193, 202, 202, 210, 210, 216, 216, 223, 223, 241, 241, 249, 249]}, "(0, 0, ζ)": {"ζ = 0": [0, 0, 0, 96, 96, 98, 99, 118, 125, 125, 126, 129, 147, 147, 148, 155, 175, 175, 183, 183, 186, 188, 188, 207, 207, 209, 224, 224, 225, 232, 234, 235, 235, 236, 238, 261], "ζ = 1/2*": [36, 36, 67, 87, 87, 98, 100, 110, 110, 122, 125, 135, 148, 154, 154, 160, 167, 167, 179, 189, 189, 190, 199, 199, 211, 211, 219, 219, 223, 225, 234, 234, 238, 238, 251, 261], "ζ = 1": [64, 64, 67, 67, 96, 96, 98, 98, 123, 123, 127, 127, 157, 157, 158, 158, 162, 162, 168, 168, 192, 192, 202, 202, 213, 213, 222, 222, 223, 223, 233, 233, 239, 239, 259, 259]}}, "density_of_states": {"bin_width_cm-1": 20, "percent_of_modes": [0, 1, 2, 4, 11, 6, 6, 12, 12, 13, 14, 11, 6, 2]}, "mean_frequency_cm-1": 168, "mean_frequency_by_element_cm-1": {"Nb": 187, "Ru": 195, "Pt": 130, "Sn": 155}, "debye_temperature_of_the_mean_frequency_K": 322, "widest_gap_cm-1": 0, "zero_point_energy_meV_per_atom": 31.3, "vibrational_free_energy_meV_per_atom": {"50 K": 31, "100 K": 28, "200 K": 10, "298 K": -19, "600 K": -150, "1000 K": -384}, "vibrational_entropy_J_per_K_mol_atoms": {"50 K": 2.7, "100 K": 10.2, "200 K": 23.5, "298 K": 32.6, "600 K": 49.5, "1000 K": 62.1}, "isochoric_heat_capacity_J_per_K_mol_atoms": {"50 K": 6.3, "100 K": 15.6, "200 K": 21.9, "298 K": 23.5, "600 K": 24.6, "1000 K": 24.8}, "isochoric_specific_heat_at_298_K_J_per_g_K": 0.196, "mean_on_site_force_constant_N_per_m": {"Nb": 202, "Ru": 245, "Pt": 220, "Sn": 187}, "rms_displacement_along_one_axis_at_298_K_Å": {"Nb": 0.061, "Ru": 0.06, "Pt": 0.062, "Sn": 0.066}, "rms_displacement_along_one_axis_at_0_K_Å": {"Nb": 0.033, "Ru": 0.032, "Pt": 0.028, "Sn": 0.033}, "rms_displacement_by_axis_at_298_K_Å": {"Nb": {"c": 0.06, "perpendicular to c": 0.061}, "Ru": {"c": 0.06, "perpendicular to c": 0.061}, "Pt": {"c": 0.062, "perpendicular to c": 0.062}, "Sn": {"c": 0.066, "perpendicular to c": 0.066}}}, "ground_state": {"method": "r²SCAN", "program": "dft", "energy_above_hull_meV_per_atom": 0, "magnetic_order": "none"}, "notes_on_the_results": {"notes": ["The zone's boundary is listed only where a wave doubles the cell. The softest mode there has 38% of its kinetic energy on Sn, 32% on Pt, 18% on Nb and 12% on Ru, and moves the atoms mostly perpendicular to c.", "The spectrum has no gap wider than 6 cm⁻¹."]}, "run_times": {"this_property": ["r²SCAN single point (12 atoms, 256 k-points): 36 s on 4 vCPUs (AMD EPYC).", "r²SCAN single point, 47 runs: from 21 s (12 atoms, 256 k-points) to 95 s (24 atoms, 128 k-points) on 16 vCPUs, summing to 41 min.", "r²SCAN DFPT permittivity and Born charges with their ground state (12 atoms, 144 k-points, 9×9×9 k-mesh for the density and further k-points of its own for the field's response): 1.9 min on 16 vCPUs (AMD EPYC).", "phonopy, phonon spectrum and thermal properties from given force constants (12 atoms): 4 s on 4 vCPUs (AMD EPYC).", "phonopy, phonon density of states from given force constants (12 atoms): 3 s on 4 vCPUs (AMD EPYC).", "phonopy, phonon dispersion from given force constants (12 atoms): 1 s on 4 vCPUs (AMD EPYC).", "Together these used 12 vCPU-hours."]}}